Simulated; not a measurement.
{"formula": "SrAg2S2", "space_group": "I4_1/amd", "property": "effective masses", "method": {"name": "r²SCAN without spin–orbit coupling or phonons, as the bare bands' conductivity masses, averaged over each edge's carriers at 300 K", "program": "The DFT code and BoltzTraP2 26.3.1", "known_error": "In our tests against HSE06 with spin–orbit coupling, r²SCAN's mean masses were 8% off for the electrons of 12 semiconductors and 13% off for the holes of nine, which were mostly too light."}, "notes": ["A carrier's mass is the harmonic mean over directions.", "The distance to the next band is the least at one k-point, among the states within 0.1 eV of the edge.", "Spin–orbit coupling splits a degenerate valence top, and can make the holes' density-of-states mass lighter.", "The remaining notes are on the crystal's structure and ground state.", "r²SCAN puts Cu's and Ag's filled d levels too high, so such a compound's gap is typically 0.6 to 1.1 eV too narrow, and can close."], "structure": {"origin_choice": 2, "cell": {"a": 6.1, "c": 12.837}, "sites": [["Ag", "8c", 0, 0, 0], ["Sr", "4b", 0, 0.25, 0.375], ["S", "8e", 0, 0.25, 0.1432]], "relaxed_in": "r²SCAN", "starting_structure": "a calculated one, made by putting other elements into a structure from the Materials Project or the Crystallography Open Database and relaxing it with the learned potential PET-OMat"}, "values": {"electron_mass_mₑ": 0.38, "electron_masses_by_direction_mₑ": {"in the ab plane": 0.44, "along c": 0.3}, "electron_density_of_states_mass_mₑ": 0.54, "effective_density_of_conduction_states_at_300_K_per_cm3": 1e+19, "conduction_bottom_at": "Γ", "distance_to_the_next_conduction_band_eV": 0.0, "hole_mass_mₑ": 0.93, "hole_masses_by_direction_mₑ": {"in the ab plane": 0.7, "along c": 2.9}, "hole_density_of_states_mass_mₑ": 2.3, "effective_density_of_valence_states_at_300_K_per_cm3": 8.8e+19, "valence_top_at": "Γ", "distance_to_the_next_valence_band_eV": 0.0}, "ground_state": {"method": "r²SCAN", "program": "dft", "energy_above_hull_meV_per_atom": 5, "magnetic_order": "none"}, "notes_on_the_results": {"notes": ["Two bands meet at the valence top, to within 5 meV."]}, "run_times": {"this_property": ["r²SCAN single point with band energies (10 atoms, 36 k-points, bands at 30 k-points): 11 s on 4 vCPUs (AMD EPYC).", "r²SCAN single point with band energies, 5 runs (10 atoms, 36 k-points): from 8 s (bands at 176 k-points) to 14 s (bands at 320 k-points) on 16 vCPUs (AMD EPYC), summing to 56 s.", "BoltzTraP2, band interpolation and Boltzmann transport (10 atoms, 7 bands, 673 irreducible k-points): 16 s on 4 vCPUs (AMD EPYC).", "Together these used 17 vCPU-minutes."]}}